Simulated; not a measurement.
{"property": "XPS core-level shifts at a defect", "host": "monoclinic ZrO₂", "formula": "ZrO2", "space_group": "P2_1/c", "defect": "Al on a site of Zr next to Cl on a site of O", "symbol": "Al_Zr–Cl_O(0)", "charge": 0, "series": ["Core-level shifts of Al in monoclinic ZrO₂", "Core-level shifts of Cl in monoclinic ZrO₂", "Core-level shifts of the host's atoms around a guest on a site of Zr next to Cl on a site of O in monoclinic ZrO₂"], "method": "Every value is calculated by DFT, and not measured, in the plane-wave PAW program VASP 6.6.1. The cell has 144 sites, on a lattice from r²SCAN in our DFT code, with one mean-value k-point, a cutoff of 410 eV and the PAW files Al_GW, Cl_GW, O and Zr_sv. The start is the lowest state of this charge in an earlier search of many sites, shapes and spins, in r²SCAN and HSE06. Its relaxation is in the meta-GGA r²SCAN, as a closed shell. That state's bonds, charges and core levels are used to choose at most three atoms, within 5.5 Å of the defect. On that structure, r²SCAN, the screened hybrid HSE06 and the GGA PBEsol give each one's binding energy as the difference of two total energies (ΔSCF), without and with a whole core hole. Its electron leaves the cell, the valence electrons relax, and the atoms and the other core electrons are held. The hole has no spin, and there is no spin–orbit coupling. Such an energy holds a constant of the PAW file, so only its shift is given, from a reference in the same supercell. Our own code aligns each cell with the perfect one by its far atoms' core levels, and takes out the potential of a charged defect's images, as Kumagai and Oba's point charges (Phys. Rev. B 89, 195205) in the crystal's calculated static permittivity. Bader charges are from critic2, with the smooth valence density summed in the whole density's basins, so they can differ from all-electron ones. The warm-ups start from neutral atoms' density, which in a charged cell draws a harmless warning from VASP's mixer (BRMIX).", "definitions": "A positive shift is to a higher binding energy. It's that between two peaks of one sample, with one Fermi level, in the limit of few defects. A defect that moves the Fermi level also moves all the peaks together, which isn't counted. A charged defect's own potential is counted, with no screening by free carriers or by a nearby defect of the other sign. The initial-state part is from the Kohn–Sham core level in the ground state, and the screening part is the rest, which is negative where the electrons screen the hole better than at the reference. The final state is the one that an SCF with a closed shell reached, and there are no satellites, widths or intensities. Few atoms lie beside a dilute defect, so a shift doesn't show that its peak could be seen. A small v is a vacancy.", "lab_check": "This method missed its lab check, whose mark was a mean miss of 25%. On 36 shifts of a host's atom with one or two known bonds changed, r²SCAN's mean miss was 0.63 eV, or 56% of the measured shifts' mean size (59% in HSE06 and 52% in PBEsol). Of the 34 that were measured at 0.3 eV or more, it gave 33 the right sign and 1 almost no shift, but it gave the smaller shift of Si–H in silicon the wrong sign. All are lines of O, C, Si, Ge or As, so no metal's line was checked, and none was measured at a lone defect in a bulk crystal. They are of the same bond at a surface, at an interface or in a film, where its strain, screening and charge differ. Our shift was too large in 13 of the 14 where our defect was charged (mostly O–H), and too small in 15 of the 22 where it was neutral. On 6 shifts between two forms of a guest, mostly in heavily doped or implanted samples, r²SCAN's mean miss was 2.55 eV (89%), with every sign right. Most of that miss is from two shifts in SiO₂ between forms of opposite charge, which it made about 2.5 times too large.", "known_error": "In our tests in r²SCAN, a cell about twice as large moved 35 shifts at 16 charged defects by a mean 0.02 eV (1.5% of their mean size) and at most 0.08, and 12 shifts at 6 neutral ones by a mean 0.04 eV (6%) and at most 0.15, at a deep defect in silicon. A cutoff of 600 eV with harder PAW files for the light elements moved 20 shifts by a mean 0.01 eV (0.7%). Like atoms' core levels in the perfect cells differ by up to 0.04 eV, and mostly by under 0.01, so a shift of under 0.1 eV means little. Searching 61 defects again, with three times the random moves, found a lower state at 7 of their 183 stable charges (4%).", "notes": ["A list of an atom's neighbours stops at twelve or fourteen, and may skip mere contacts, so more atoms can lie within its range of lengths.", "In our tests on a few gas molecules, the frozen core of this PAW file for Al put two Al 2p shifts a mean 0.15 eV (12%) off all-electron ΔSCF's in PySCF."], "lines": [{"line": "Al 2p", "atom": "Al1", "which": "the defect's own Al", "neighbours_in_r²SCAN": "5 O at 1.81 to 2.03 Å and 1 Cl at 2.30 Å", "Bader_charge_in_r²SCAN_e": 2.5, "against": "the line of Al_Zr(-1) in the same crystal", "shift_eV": {"r²SCAN": -0.04, "HSE06": -0.04, "PBEsol": -0.04}, "agreement_between_methods": "The three methods agree that it's within 0.1 eV of zero. They span 0.00 eV.", "parts_in_r²SCAN_eV": {"initial_state": -0.01, "screening": -0.03}, "alignment_and_images_included_in_r²SCAN_eV": 0.23, "reference_sites_in_r²SCAN": [{"neighbours": "6 O at 1.86 to 2.14 Å", "Bader_charge_e": 2.52}]}, {"line": "Cl 2p", "atom": "Cl2", "which": "the defect's own Cl", "neighbours_in_r²SCAN": "1 Al at 2.30 Å, 2 Zr at 2.50 to 2.53 Å and 7 O at 2.71 to 2.96 Å", "Bader_charge_in_r²SCAN_e": -0.74, "against": "the line of Cl_O(+1) in the same crystal", "shift_eV": {"r²SCAN": -0.38, "HSE06": -0.44, "PBEsol": -0.38}, "agreement_between_methods": "The three methods agree on the sign. They span 0.06 eV, or 15% of their mean size.", "parts_in_r²SCAN_eV": {"initial_state": -0.47, "screening": 0.09}, "alignment_and_images_included_in_r²SCAN_eV": -0.24, "reference_sites_in_r²SCAN": [{"neighbours": "5 Zr at 2.43 to 3.29 Å and 9 O at 2.64 to 3.04 Å", "Bader_charge_e": -0.68}]}, {"line": "Zr 3d", "atom": "Zr8", "which": "the Zr whose bonds the defect changes most, or one of several such, which is on or near a site of its own, 2.5 Å from the nearest part of the defect", "neighbours_in_r²SCAN": "6 O at 2.05 to 2.24 Å and 1 Cl at 2.50 Å", "Bader_charge_in_r²SCAN_e": 2.6, "against": "the line of Zr in the perfect crystal", "shift_eV": {"r²SCAN": 0.05, "HSE06": 0.05, "PBEsol": 0.03}, "agreement_between_methods": "The three methods agree that it's within 0.1 eV of zero. They span 0.02 eV.", "parts_in_r²SCAN_eV": {"initial_state": 0.1, "screening": -0.05}, "alignment_and_images_included_in_r²SCAN_eV": -0.02, "reference_sites_in_r²SCAN": [{"neighbours": "7 O at 2.05 to 2.27 Å", "Bader_charge_e": 2.66}]}], "structure_in_r²SCAN": {"shape": "One Al lies 0.63 Å from a 7-fold site of Zr, with 5 O at 1.81 to 2.03 Å and 1 Cl at 2.30 Å. One Cl lies 0.31 Å from a 3-fold site of O, with 1 Al at 2.30 Å, 2 Zr at 2.50 to 2.53 Å and 9 O at 2.71 to 3.13 Å. Those two atoms are 2.30 Å apart. The site of O that holds Cl is of kind 2 of 2, which has 3 Zr at 2.05 to 2.16 Å in the perfect crystal.", "largest_force_eV_per_Å": 0.04, "triplet_above_the_closed_shell_at_this_structure_and_k_point_eV": 4.23, "nearest_and_most_shifted_atoms": {"columns": "atom, x, y and z (Å from the defect's middle), Bader charge (e), and initial-state shift (eV; Al 2p, Cl 2p, O 1s and Zr 3d) from its own site in the perfect crystal, or for one of the defect's own atoms from its reference", "rows": ["Al1 0.574 0.865 -0.498 +2.50 -0.01", "Cl2 -0.573 -0.864 0.498 -0.74 -0.47", "O3 1.616 2.063 -1.369 -1.45 +0.06", "O4 -1.084 1.689 -0.501 -1.40 -0.25", "O5 -0.156 -0.024 -2.077 -1.38 -0.22", "O6 1.203 1.729 1.152 -1.44 -0.26", "O7 1.993 -0.512 -0.935 -1.44 -0.33", "Zr8 -2.615 -2.300 0.352 +2.60 +0.10", "Zr9 0.123 -1.815 2.737 +2.62 -0.05", "O10 1.762 -0.860 1.869 -1.29 -0.58", "O11 -1.662 -2.863 2.208 -1.31 +0.03", "O12 -3.094 -0.737 -1.043 -1.36 +0.09", "O13 -1.149 -0.323 3.348 -1.30 +0.00", "O14 -1.278 -3.691 -0.352 -1.30 +0.10", "Zr15 -1.969 0.908 -2.309 +2.65 -0.04", "O16 1.130 -3.340 1.388 -1.35 -0.05", "O17 -3.623 -3.285 -1.271 -1.35 +0.20", "O18 -4.065 -3.359 1.367 -1.34 +0.22", "O19 0.760 -3.284 4.035 -1.35 +0.21"]}, "references": {"Al_Zr(-1)": "One Al lies on a 7-fold site of Zr, with 6 O at 1.86 to 2.14 Å.", "Cl_O(+1)": "One Cl lies 0.68 Å from a 3-fold site of O, with 3 Zr at 2.43 to 2.63 Å and 9 O at 2.64 to 3.04 Å. The site of O that holds Cl is of kind 2 of 2, which has 3 Zr at 2.05 to 2.16 Å in the perfect crystal."}, "primitive_cell_Å": ["5.1534 0.0000 -0.0098", "0.0000 5.2249 0.0000", "-0.8617 0.0000 5.2606"], "supercell_matrix": [[-1, -2, -1], [1, -2, 1], [-2, 1, 1]], "nearest_image_Å": 12.5}, "run_times": ["r²SCAN relaxation in VASP, with core levels and a triplet's single point, 3 runs (144 atoms): 822 to 2,804 s each on 16 vCPUs (AMD EPYC).", "r²SCAN relaxation of the perfect cell in VASP, with core levels and Bader charges (144 atoms): 405 s on 16 vCPUs (AMD EPYC).", "r²SCAN single point in VASP, and its Bader charges in critic2, 4 runs (144 atoms): 170 to 341 s each on 16 vCPUs (AMD EPYC).", "r²SCAN single points without a core hole and with each, in VASP, from a semilocal warm-up, 5 runs (144 atoms): 319 to 840 s each on 16 vCPUs (AMD EPYC, Intel Xeon).", "HSE06 single point without a core hole, in VASP, from a semilocal warm-up, 4 runs (144 atoms): 642 to 1,351 s each on 16 vCPUs (AMD EPYC, Intel Xeon).", "HSE06 single point with a core hole, in VASP, from a semilocal warm-up, 8 runs (144 atoms): 772 to 1,559 s each on 16 vCPUs (AMD EPYC, Intel Xeon).", "PBEsol single points without a core hole and with each, in VASP, from a semilocal warm-up, 5 runs (144 atoms): 167 to 523 s each on 16 vCPUs (AMD EPYC).", "PBEsol single point without a core hole, in VASP, from a semilocal warm-up (144 atoms): 140 s on 16 vCPUs (AMD EPYC)."]}